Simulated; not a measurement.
{"what": "The passage of one Pt atom through monolayer 1H-MoTe₂ with two Te vacancies, one in each face and as close as they can be.", "series": ["Metals through monolayer 1H-MoTe₂ with two Te vacancies, one in each face and as close as they can be (the metal changes)", "Pt through openings in monolayer 1H-MoTe₂ (the opening changes)", "Pt through sheets with two chalcogen vacancies, one in each face and as close as they can be (the sheet changes)"], "method": "Plane-wave PAW DFT in our DFT code, with a smooth cutoff about 570 eV, Gaussian smearing of 0.01 eV, a dipole correction and a search for lower electronic states at each minimum and top. Structures, and every value that names no other method, are from r²SCAN+rVV10 on Γ alone, at its own lattice constant. The values of HSE06+rVV10, rev-vdW-DF2, RPBE are single points at those structures, and not their own minima or saddles. HSE06's rVV10 has our DFT code's own fitted damping. RPBE has no dispersion. Each value under energies includes the change that r²SCAN+rVV10 gave on a Γ-centred 3×3 k-mesh. The periodic cell is neutral, with one guest, and the sheet free-standing, with no substrate, metal film or field. Energies are static, with no zero-point or thermal terms, and with collinear spin and no spin–orbit coupling.", "search": "The learned potential PET-MAD-S 1.6 proposed the structures: it dropped the atom on up to ten spots of each face (or of one, where they're alike) and put it at 16 random places in the sheet, all within 2.6 Å of the defect's middle, and relaxed 1 way through, of which 1 had its minima relaxed in DFT. The minima and tops given here were then relaxed in r²SCAN+rVV10, with every atom free and the cell fixed, the tops by a climbing elastic band. The atom was also dropped into the widest channel, and straight over the potential's best landing, in r²SCAN+rVV10 itself. The path is the lowest over all those hops, which may be joined through copies by symmetry. Hops that looked far lower than the highest weren't climbed. No path was tried on which the atom stays behind in place of one of the sheet's, so a lower route may exist.", "lab_check": "The barriers are unchecked, as we found no measured one for a metal's passage through a known opening. Against related measurements, mostly on supported sheets or bulk crystals, r²SCAN+rVV10 missed two of our marks. Taking a top under the free atom's energy plus 0.3 eV as passable, it gave 4 of 5 reported outcomes (3 of them inferred with DFT's help), but not the only one that was blocked, Au at bilayer silica. For K on graphene it gave a binding 46% (0.46 eV) stronger, and a height just over 7% lower, than those on graphite, against marks of 25% and 7%. It met our marks on 6 bond lengths in graphene's holes (1.2% off on average; 4 are EXAFS fits of N-doped carbon powders) and on adatoms' sites and magnetism (5 of 6 right, but not Co's site).", "known_errors": "The search can miss a lower path or minimum. A second one, with other random starts and twice the effort, moved 5 of 58 random cases' barriers by over 0.1 eV: one down by 0.4 eV (53%), and four up by 8 to 14%. Another learned potential led DFT to a barrier over 0.1 eV lower in 2 of 27 (by 4 to 5%), and to such a deeper minimum in 1 of 28 (by 7% of its binding). Cells about twice as large moved 10 barriers by 0.05 eV on average (1.5% of their mean, but 45% of the smallest), and their binding energies by up to 7%, though the cases that depend most on the k-mesh weren't among them. In 4 cases VASP, on the same structures, differed by up to 0.02 eV in the barrier (at most 8%) and up to 0.13 eV in the binding energy (29% of that one).", "definitions": "A minimum counts if the guest has pulled none of the sheet's atoms from its place and lies within 3.4 Å of the defect's axis, or else only where no other was found. A landing is the lowest such one that an atom dropped from that side relaxed into, which can lie within the sheet, or at which the proposed paths stopped at over 2.3 Å from the middle on that side, if the way from there has the same top. A barrier is the path's top over that landing, so it leaves out the energy to get away again afterwards. The binding energy is the free atom's and the empty sheet's, less that of the deepest minimum that counts, which needn't lie on the path. A height is over the sheet's middle plane, as that lies about the atom. The solid metal is fcc Pt.", "empty_sheet": {"cell": "Mo21Te40", "unstrained_lattice_constant_A": 3.54, "faces_are_alike": true, "widest_straight_channel_radius_to_the_nuclei_A": 1.87, "cell_moment_muB": {"r²SCAN+rVV10": 0.0, "HSE06+rVV10": 0.0, "rev-vdW-DF2": 0.0, "RPBE": 0.0}, "highest_filled_and_lowest_empty_level_from_the_upper_vacuum_eV": {"r²SCAN+rVV10": [-5.1, -4.03], "HSE06+rVV10": [-5.35, -3.89]}, "about": "This is the lowest form that was found from starts near the plain cut. One whose atoms have hopped to other sites could be lower.", "largest_move_as_the_opening_relaxed_A": 0.45}, "free_atom_moment_muB": {"r²SCAN+rVV10": 2.0, "HSE06+rVV10": 2.0, "rev-vdW-DF2": 2.0, "RPBE": 2.0}, "outcome": "A trap lies on the path, out of which the atom has to climb about 1.1 eV in r²SCAN+rVV10, more than the barrier from above. In r²SCAN+rVV10 the opening holds the atom 2.5 eV more tightly than the perfect sheet does, so getting away costs more than passing.", "energies": {"barrier_from_above_eV": {"r²SCAN+rVV10": 0.43, "HSE06+rVV10": 0.33, "rev-vdW-DF2": 0.59, "RPBE": 0.62}, "binding_energy_eV": {"r²SCAN+rVV10": 6.1, "HSE06+rVV10": 5.93, "rev-vdW-DF2": 5.98, "RPBE": 4.79}, "top_over_the_free_atom_eV": {"r²SCAN+rVV10": -5.09, "HSE06+rVV10": -5.02, "rev-vdW-DF2": -4.88, "RPBE": -3.82}, "top_over_the_deepest_minimum_eV": {"r²SCAN+rVV10": 1.01, "HSE06+rVV10": 0.91, "rev-vdW-DF2": 1.1, "RPBE": 0.97}, "deepest_minimum_over_the_solid_metal_eV": {"r²SCAN+rVV10": 0.01}, "top_over_the_solid_metal_eV": {"r²SCAN+rVV10": 1.02}, "deepest_minimum_over_an_adatom_on_the_perfect_sheet_eV": {"r²SCAN+rVV10": -2.47, "HSE06+rVV10": -2.42, "rev-vdW-DF2": -2.46, "RPBE": -2.16}, "top_over_an_adatom_on_the_perfect_sheet_eV": {"r²SCAN+rVV10": -1.46, "HSE06+rVV10": -1.51, "rev-vdW-DF2": -1.37, "RPBE": -1.19}}, "agreement": {"barrier_from_above": "The 4 functionals span 0.29 eV (67% of r²SCAN+rVV10's value), and agree on the sign.", "binding_energy": "The 4 functionals span 1.31 eV (21% of r²SCAN+rVV10's value), and agree on the sign.", "top_over_the_free_atom": "The 4 functionals span 1.27 eV (25% of r²SCAN+rVV10's value), and agree on the sign."}, "landing_from_above": {"height_A": 2.02, "nearest_neighbours_A": {"Mo": [2.64, 2.64, 2.64]}, "guest_hirshfeld_moment_muB": 0.0, "guest_bader_charge_e": -0.54, "largest_move_of_a_sheet_atom_A": 0.11, "cell_moment_muB": {"r²SCAN+rVV10": 0.0, "HSE06+rVV10": 0.0, "rev-vdW-DF2": 0.0, "RPBE": 0.0}, "highest_filled_and_lowest_empty_level_from_the_upper_vacuum_eV": {"r²SCAN+rVV10": [-5.02, -3.96], "HSE06+rVV10": [-5.26, -3.81]}}, "deepest_minimum": {"height_A": -0.0, "nearest_neighbours_A": {"Mo": [2.4, 2.4, 2.4]}, "guest_hirshfeld_moment_muB": 0.0, "guest_bader_charge_e": -0.83, "sheet_bonds_opened": ["Mo–Mo from 2.76 to 4.15 Å", "Mo–Mo from 2.76 to 4.15 Å", "Mo–Mo from 2.76 to 4.15 Å"], "largest_move_of_a_sheet_atom_A": 0.8, "cell_moment_muB": {"r²SCAN+rVV10": 0.0, "HSE06+rVV10": 0.0, "rev-vdW-DF2": 0.0, "RPBE": 0.0}, "highest_filled_and_lowest_empty_level_from_the_upper_vacuum_eV": {"r²SCAN+rVV10": [-5.08, -4.25], "HSE06+rVV10": [-5.34, -4.14]}}, "top_of_the_path": {"height_A": 1.46, "nearest_neighbours_A": {"Mo": [2.54, 2.54, 2.56]}, "guest_hirshfeld_moment_muB": 0.05, "guest_bader_charge_e": -0.75, "sheet_bonds_opened": ["Mo–Mo from 2.76 to 3.69 Å", "Mo–Mo from 2.76 to 3.52 Å", "Mo–Mo from 2.76 to 3.69 Å"], "largest_move_of_a_sheet_atom_A": 0.59, "cell_moment_muB": {"r²SCAN+rVV10": 0.0, "HSE06+rVV10": 0.0, "rev-vdW-DF2": 0.0, "RPBE": 0.0}, "highest_filled_and_lowest_empty_level_from_the_upper_vacuum_eV": {"r²SCAN+rVV10": [-4.81, -4.35], "HSE06+rVV10": [-5.17, -4.38]}, "energy_of_bending_the_sheet_alone_eV": 1.72}, "path": {"about": "From above to below, in r²SCAN+rVV10, without the finer mesh. Energies count from the landing from above, and the images' include the smearing's entropy.", "steps": [{"minimum_eV": 0.0, "height_A": 2.02, "nearest_neighbours_A": {"Mo": [2.64, 2.64, 2.64]}}, {"hop": "climbed", "top_eV": 0.43, "images_height_A": [2.02, 1.8, 1.46, 0.65, -0.0], "images_eV": [0.0, 0.21, 0.43, -0.12, -0.64], "images_cell_moment_muB": [0.0, 0.0, 0.0, 0.0, 0.0]}, {"minimum_eV": -0.64, "height_A": -0.0, "nearest_neighbours_A": {"Mo": [2.4, 2.4, 2.4]}}, {"hop": "climbed", "top_eV": 0.43, "images_height_A": [-0.0, -0.36, -0.95, -1.46, -1.79, -2.02], "images_eV": [-0.64, -0.45, 0.15, 0.43, 0.21, 0.0], "images_cell_moment_muB": [0.0, 0.0, 0.0, 0.0, 0.0, 0.0]}, {"minimum_eV": 0.0, "height_A": -2.02, "nearest_neighbours_A": {"Mo": [2.64, 2.64, 2.64]}}], "crosses_this_far_from_the_axis_A": 0.0}, "structures": {"about": "Cartesian positions in Å, from r²SCAN+rVV10, of the guest and of 24 of the sheet's atoms about its way.", "cell": [[15.928, 3.065, 0.0], [-10.619, 12.261, 0.0], [0.0, 0.0, 18.0]], "empty": ["Mo -1.38 0.81 0.00", "Mo -3.51 4.02 0.00", "Te -1.70 2.90 1.77", "Te -1.70 2.90 -1.77", "Mo 3.48 -2.01 0.00", "Mo 1.39 0.79 0.00", "Te 3.36 0.02 1.77", "Te 3.36 0.02 -1.77", "Mo 0.00 4.02 0.00", "Te 1.70 2.88 1.77", "Te 1.70 2.88 -1.77", "Mo 5.24 1.03 0.00", "Mo 3.51 4.01 0.00", "Mo -1.73 -5.05 0.00", "Mo -3.48 -2.01 0.00", "Te -1.66 -2.92 1.77", "Te -1.66 -2.92 -1.77", "Mo -5.23 1.04 0.00", "Te -3.35 0.03 1.77", "Te -3.35 0.03 -1.77", "Mo 1.72 -5.05 0.00", "Mo -0.01 -1.60 0.00", "Te 1.65 -2.91 1.77", "Te 1.65 -2.91 -1.77"], "landing_from_above": ["Pt 0.00 0.00 2.02", "Mo -1.47 0.86 0.01", "Mo -3.51 4.03 0.00", "Te -1.71 2.93 1.77", "Te -1.70 2.93 -1.78", "Mo 3.49 -2.02 0.01", "Mo 1.48 0.84 0.01", "Te 3.39 0.02 1.77", "Te 3.39 0.01 -1.78", "Mo 0.00 4.03 0.01", "Te 1.72 2.91 1.77", "Te 1.70 2.92 -1.78", "Mo 5.25 1.03 0.00", "Mo 3.52 4.03 0.00", "Mo -1.74 -5.06 0.00", "Mo -3.49 -2.01 0.01", "Te -1.68 -2.95 1.77", "Te -1.69 -2.94 -1.78", "Mo -5.25 1.03 0.00", "Te -3.38 0.03 1.77", "Te -3.38 0.02 -1.78", "Mo 1.73 -5.06 0.00", "Mo -0.01 -1.70 0.01", "Te 1.67 -2.94 1.77", "Te 1.67 -2.93 -1.78"], "deepest_minimum": ["Pt 0.00 0.00 0.00", "Mo -2.07 1.20 0.00", "Mo -3.37 4.17 0.00", "Te -1.75 3.05 1.91", "Te -1.75 3.05 -1.91", "Mo 3.33 -1.92 0.00", "Mo 2.08 1.19 0.00", "Te 3.52 -0.01 1.91", "Te 3.52 -0.01 -1.91", "Mo 0.00 3.84 0.00", "Te 1.76 3.05 1.90", "Te 1.76 3.05 -1.90", "Mo 5.30 0.83 0.00", "Mo 3.38 4.17 0.00", "Mo -1.93 -5.00 0.00", "Mo -3.32 -1.92 0.00", "Te -1.77 -3.04 1.91", "Te -1.76 -3.04 -1.91", "Mo -5.30 0.84 0.00", "Te -3.52 0.00 1.90", "Te -3.52 0.00 -1.90", "Mo 1.92 -5.01 0.00", "Mo -0.01 -2.39 0.00", "Te 1.76 -3.05 1.90", "Te 1.76 -3.05 -1.90"], "top_of_the_path": ["Pt 0.06 0.04 1.48", "Mo -1.79 1.00 0.04", "Mo -3.46 4.10 -0.01", "Te -1.75 3.01 1.83", "Te -1.73 2.97 -1.81", "Mo 3.44 -1.98 0.01", "Mo 1.89 1.09 0.04", "Te 3.53 -0.01 1.88", "Te 3.47 0.00 -1.84", "Mo 0.01 3.97 0.01", "Te 1.76 3.05 1.88", "Te 1.74 3.00 -1.84", "Mo 5.29 0.93 0.00", "Mo 3.45 4.11 0.00", "Mo -1.83 -5.04 -0.01", "Mo -3.45 -1.99 0.02", "Te -1.75 -3.03 1.84", "Te -1.74 -2.99 -1.83", "Mo -5.28 0.95 -0.01", "Te -3.50 0.01 1.84", "Te -3.46 0.00 -1.83", "Mo 1.81 -5.05 -0.01", "Mo -0.04 -2.05 0.04", "Te 1.73 -3.02 1.83", "Te 1.70 -2.98 -1.81"]}, "run_times": ["relaxation with r²SCAN+rVV10 in our DFT code (3 atoms): 9 s on 8 vCPUs (AMD EPYC).", "starting structures, relaxed by the learned potential PET-MAD-S 1.6 (61 atoms): 36 s on 4 vCPUs (AMD EPYC).", "r²SCAN+rVV10 relaxations in our DFT code, with searches for lower electronic states, 19 runs (61 to 62 atoms): 117 to 681 s each on 16 vCPUs (AMD EPYC, Intel Xeon).", "a search for resting places and paths, by the learned potential PET-MAD-S 1.6 (62 atoms): 116 s on 8 vCPUs (AMD EPYC).", "r²SCAN+rVV10 climbing elastic band in our DFT code, with a search for lower electronic states at its top, 4 runs (62 atoms): 768 to 2,316 s each on 16 vCPUs (AMD EPYC).", "single points in our DFT code, with searches for lower electronic states, by r²SCAN+rVV10, rev-vdW-DF2, RPBE, 5 runs (1 to 62 atoms): 229 to 6,375 s each on 16 vCPUs (AMD EPYC, Intel Xeon).", "HSE06+rVV10 single point in our DFT code, started from r²SCAN+rVV10's, with searches for lower electronic states, 3 runs (62 atoms): 7,404 to 10,950 s each on 16 vCPUs (Intel Xeon).", "single points in our DFT code, with searches for lower electronic states, by r²SCAN+rVV10 (61 atoms): 959 s on 16 vCPUs (AMD EPYC).", "HSE06+rVV10 single point in our DFT code, started from r²SCAN+rVV10's, with searches for lower electronic states, 2 runs (1 to 61 atoms): 45 to 64 s each on one H200.", "r²SCAN+rVV10 relaxation of the solid metal in our DFT code (1 atoms): 10 s on 8 vCPUs (AMD EPYC)."]}